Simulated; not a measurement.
{"formula": "La2Mg4CoPt", "space_group": "Amm2", "property": "orbital make-up of the electronic states", "method": {"name": "r²SCAN, with Löwdin's projections of the states", "program": "our DFT code", "known_error": "In our tests on 61 crystals, our DFT code and VASP agreed within 0.05 eV on a centre and 1 point on a share nine times in ten, but another choice of orbitals often changes a share by 10 to 60% of itself, and typically moves a centre by 0.1 eV, or by 0.3 for an early metal's d and 0.7 for a metal's p."}, "notes": ["Our DFT code projects the states on free atoms' orbitals, made orthogonal by Löwdin's method, and our own script averages over energy, so counts and shares are approximate.", "A shell's centre is the mean energy of the middle 80% of its filled states, over all its element's atoms, and its marks are the means around their 10% and 90% points. Its count includes its share of the bonds, so a formally empty shell has one too.", "Energies are from the Fermi level, and states are counted down to −12 eV, or −17 for La 5d. A shell may have gaps between its marks, so its centre is a mean and needn't be a level. Weight in a distant band can pull a mark far out, and the centre too.", "Densities of states are of both spins, and are converged to about 5%, except beside narrow peaks and in dips. Those at the Fermi level are averaged over about 0.1 eV, so beside a steep edge they take in its tail.", "The rest of the states lies in shells that aren't named, such as most elements' outer s, or in no orbital, as between the atoms. Most metals' empty p shells aren't projected on, so their neighbours' counts and shares take in part of that weight.", "The d shell of La is wide enough to take in part of the neighbours' states, so its weight in the filled states and at the Fermi level can be too high.", "The f shell of La is empty in the free atom, so its count is mixed in from other states, and its weight in the filled states and at the Fermi level depends much on the projection.", "These states are calculated without spin–orbit coupling, which would split Pt 5d.", "The remaining notes are on the crystal's structure and ground state.", "r²SCAN puts the magnetic metals Cr, Fe and Co too low in energy beside many of their compounds, so one that has been made can seem unstable, most of all where that element is among its competing phases.", "r²SCAN can give a metal moments that are too large, or that the real one lacks, and can choose the wrong order."], "values": {"filled_shells": {"La 5d": {"electrons_per_atom": 2.8, "centre_eV": -1.87, "lower_mark_eV": -4.1, "upper_mark_eV": -0.3}, "La 4f": {"electrons_per_atom": 0.2, "centre_eV": -1.47, "lower_mark_eV": -3.6, "upper_mark_eV": -0.2}, "Co 3d": {"electrons_per_atom": 7.9, "centre_eV": -2.14, "lower_mark_eV": -3.2, "upper_mark_eV": -1.0}, "Pt 5d": {"electrons_per_atom": 9.2, "centre_eV": -3.53, "lower_mark_eV": -4.1, "upper_mark_eV": -2.6}}, "states_at_the_fermi_level_per_eV_per_atom": 0.52, "mean_states_per_eV_per_atom_in_ranges_from_the_fermi_level": {"−1.5 to 0 eV": 0.68, "−0.3 to 0 eV": 0.55, "0 to 0.3 eV": 0.57, "0 to 1.5 eV": 0.71}, "shares_at_the_fermi_level_percent": {"La 5d": 45, "Co 3d": 11, "La 4f": 5, "Pt 5d": 3, "the rest": 36}, "states_at_the_fermi_level_per_eV_per_atom_of_its_element": {"La 5d": 0.93, "La 4f": 0.11, "Co 3d": 0.47, "Pt 5d": 0.12}}, "structure": {"cell": {"a": 8.472, "b": 4.258, "c": 10.389}, "sites": [["La", "2a", 0, 0, 0], ["La", "2b", 0.5, 0, 0.1158], ["Mg", "4c", 0.1953, 0, 0.7133], ["Mg", "4c", 0.306, 0, 0.4], ["Co", "2a", 0, 0, 0.284], ["Pt", "2b", 0.5, 0, 0.8282]], "relaxed_in": "r²SCAN", "starting_structure": "a calculated one from the Open Quantum Materials Database"}, "ground_state": {"method": "r²SCAN", "program": "our DFT code", "energy_above_hull_meV_per_atom": 60, "magnetic_order": "ferromagnetic"}, "notes_on_the_results": {"notes": ["Within 1.5 eV of the Fermi level the density of states, per eV and atom and averaged over about 0.1 eV, is highest (1.04) at the upper end of that range. Within 1.5 eV of the Fermi level it is lowest (0.41) at +1.20 eV."]}, "run_times": {"this_property": ["Our DFT code, r²SCAN single point with density of states (8 atoms, 405 k-points, 2,312-point k-mesh for the density of states, spin-polarised): 2.1 min on 16 vCPUs (AMD EPYC)."]}}